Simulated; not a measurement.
{"material": "amorphous SiO₂/largely crystalline HfO₂ with an oxide layer of 75% Po and 25% In", "family": "dipole layers between amorphous silica and largely crystalline hafnia", "design": {"dopant": "Po", "codopant": "In", "share": 25}, "added_cations_1e14_per_cm2": {"In": 1.81, "Po": 5.44}, "method": "Learned potentials made this structure. NEP89 quenched the two films, and PET-MAD relaxed them, and then, with every mass set to 25 u, melted the middle of the stack at 5000 K, held it at 3200 K for 4.5 ps, cooled it to 1400 K in 9 ps and then to 100 K, and relaxed it. r²SCAN at 500 eV (PAW, Γ point, dipole correction) then relaxed it for up to 12 steps, towards 0.12 eV/Å. Atoms tagged 0 stayed where the potentials put them, and those tagged 2 moved as one body. The undoped stacks' and crystalline oxides' values were calculated beforehand in the DFT code, with the same PAW files. A threshold shift is the vacuum step of a blank, which is the same stack with a layer of HfO₂, less this stack's.", "check_against_measurements": "This method missed its check: for six elements, differences between mean shifts were 0.32 V off, where 0.25 was allowed and predicting no change gives 0.44. That supports a large change's direction, and not its size. The other quantities are unchecked. No measured shift was compared for In. No measured shift was compared for Po.", "limits": "There is no silicon channel, gate metal or fixed charge, and the layer was put at the interface by hand. The potentials have no explicit long-range electrostatics. PET-MAD's energies favour large dipoles more than r²SCAN's do, so it probably exaggerates differences between layers. The slab's free faces can set its gap. The melt's height is fixed by an assumed volume for each oxide, which the added thickness mostly repeats.", "note": "This is one small glass. Its step scatters from glass to glass by 0.6 to 1.2 V, depending on the layer, so only the mean of many is a prediction. A state's shares are as the DFT code divides it among the atoms, and another division would give other shares.", "zero_of_the_shifts": "The blank only adds HfO₂ to HfO₂, which should shift nothing, yet its vacuum step lies 0.26 ± 0.05 V from that of the stack with no layer, for an unknown cause. So the zero of these shifts is unsure by about that much, and those from the blank were mostly more negative than the measured ones.", "threshold_shift_of_all_cells_V": {"mean": -0.716, "standard_error": 0.068, "cells": 125, "mean_from_the_stack_with_no_layer": -0.455}, "r2SCAN": {"vacuum_step_hafnia_less_silica_eV": -0.967, "slab_gap_eV": 3.132, "highest_filled_state_shares": {"Si": 0.0, "O": 0.96, "Hf": 0.04, "Po": 0.0, "In": 0.0}, "lowest_empty_state_shares": {"Si": 0.02, "O": 0.5, "Hf": 0.04, "Po": 0.12, "In": 0.32}, "threshold_shift_V": -0.639, "largest_force_left_eV_per_angstrom": 0.478, "dopants": {"In": {"effective_coordination_number": 4.57, "oxygen_bond_angstrom": 2.154, "share_of_its_oxygens_on_Si": 0.44, "share_of_its_oxygens_on_Hf": 0.44}, "Po": {"effective_coordination_number": 4.18, "oxygen_bond_angstrom": 2.111, "share_of_its_oxygens_on_Si": 0.48, "share_of_its_oxygens_on_Hf": 0.52}}, "Si_O_Si_bridges": 40, "oxygens_on_one_Si": 16, "O_O_bonds": 0}, "structure_from_the_learned_potentials": {"cell_angstrom": [10.5, 10.5, 30.0], "elements": "Si Si O O Si O O Si O Si Si Si O O O O Si Si O O O O Si O O O O O Si O Si O O O O O Si O Si O Si O O O O O O O O O Si O Si Si Si Si O Si O O O O O Si Si O O O O O O Si O Hf O Hf O O O O O O O O O Hf O Hf Hf O O O O O O Hf Hf O Hf Hf O O O O O O Hf Hf O Hf Hf Hf O O Hf O Hf O O Hf O Hf O O Hf Hf O Hf O O O O O O Hf O O O O Hf O Hf O O Po O O O Po O Po In O O O O Po O O Po O O O In O O Po", "tags": "01100001000110100010110101011010010101101011100000010111000111101101010122212111112121121221121211112112222111212221222222221211222111221122111111111111111111111111111", "positions_angstrom": [[4.136, 7.156, 6.67], [7.508, 0.347, 11.699], [7.488, 1.837, 10.956], [8.192, 3.64, 8.989], [0.783, 10.255, 6.322], [3.46, 0.611, 9.354], [5.888, 6.121, 8.889], [4.269, 6.293, 12.032], [10.328, 5.417, 8.267], [1.398, 2.364, 6.816], [1.23, 7.497, 6.241], [8.493, 7.372, 15.148], [7.93, 9.565, 10.774], [1.045, 3.868, 6.392], [2.234, 4.539, 10.423], [9.166, 0.664, 9.187], [3.33, 0.616, 7.747], [4.938, 7.411, 9.286], [9.555, 3.315, 16.497], [4.761, 0.127, 7.208], [5.051, 1.934, 13.72], [7.565, 2.206, 15.117], [5.347, 4.935, 7.867], [3.348, 0.347, 12.118], [4.253, 4.158, 8.776], [6.381, 4.567, 15.873], [7.31, 9.97, 7.423], [1.125, 6.74, 10.369], [8.772, 8.185, 11.002], [4.71, 5.647, 6.551], [8.431, 3.081, 10.49], [0.608, 2.029, 8.197], [0.932, 1.259, 5.687], [1.247, 0.883, 10.543], [3.703, 7.352, 8.229], [4.7, 4.852, 11.338], [5.804, 9.42, 7.492], [3.596, 2.521, 10.898], [0.421, 4.342, 13.803], [8.168, 1.87, 7.042], [0.041, 1.496, 9.619], [9.794, 10.191, 6.919], [9.191, 6.676, 16.419], [5.969, 0.068, 12.136], [2.704, 6.255, 12.409], [0.265, 6.257, 5.798], [1.03, 7.616, 7.871], [5.348, 8.243, 6.424], [2.071, 10.156, 7.341], [5.714, 8.797, 8.995], [7.937, 3.423, 7.415], [9.991, 2.655, 10.585], [8.584, 0.428, 7.666], [2.868, 1.083, 10.76], [3.745, 3.995, 10.311], [1.585, 5.634, 11.418], [6.418, 3.913, 7.238], [10.377, 4.962, 6.705], [2.784, 7.264, 5.814], [4.512, 7.382, 10.849], [9.887, 8.43, 12.139], [8.327, 4.416, 11.369], [8.499, 0.423, 12.972], [0.256, 6.779, 9.036], [4.702, 0.488, 13.052], [7.569, 7.109, 11.486], [2.973, 2.084, 7.117], [9.415, 7.594, 9.598], [0.846, 8.879, 5.471], [0.427, 5.037, 12.35], [8.918, 4.305, 6.46], [9.155, 2.46, 15.159], [3.596, 0.429, 24.465], [10.216, 7.426, 23.001], [6.082, 2.177, 22.701], [8.673, 5.689, 20.313], [6.08, 5.676, 22.708], [1.702, 4.854, 17.595], [7.038, 9.46, 17.751], [7.488, 7.66, 19.934], [1.973, 2.198, 18.683], [8.982, 8.9, 14.889], [0.831, 9.175, 22.709], [6.878, 7.472, 15.459], [0.828, 5.677, 22.714], [3.395, 5.819, 20.378], [7.523, 0.282, 20.202], [2.303, 2.178, 24.093], [5.962, 0.661, 18.936], [8.845, 3.926, 24.47], [8.805, 2.182, 22.506], [7.186, 2.365, 18.792], [4.768, 0.617, 20.768], [3.558, 2.184, 22.509], [4.704, 7.402, 20.93], [10.216, 3.927, 22.998], [2.917, 9.643, 15.938], [9.794, 5.273, 18.701], [5.65, 2.572, 15.48], [8.573, 2.131, 20.364], [6.081, 9.176, 22.706], [7.462, 3.986, 20.715], [4.687, 3.9, 20.922], [3.557, 9.175, 22.512], [3.594, 3.926, 24.468], [8.803, 5.676, 22.513], [2.302, 5.675, 24.098], [3.407, 9.065, 20.433], [2.984, 1.117, 15.519], [8.918, 9.17, 20.336], [2.302, 9.175, 24.096], [0.823, 0.397, 18.99], [8.845, 0.429, 24.46], [8.843, 7.426, 24.471], [7.551, 9.175, 24.094], [2.126, 9.951, 17.714], [10.219, 0.427, 22.993], [6.403, 3.925, 24.519], [3.553, 5.676, 22.511], [7.553, 2.178, 24.09], [3.593, 7.426, 24.466], [4.969, 0.427, 22.995], [6.406, 0.428, 24.519], [1.153, 3.925, 24.525], [5.95, 3.97, 19.352], [7.551, 5.675, 24.096], [4.878, 9.277, 19.086], [3.323, 2.19, 20.321], [1.156, 0.428, 24.519], [1.153, 7.429, 24.529], [6.403, 7.427, 24.522], [3.924, 3.804, 15.722], [8.797, 6.367, 13.893], [10.01, 0.436, 20.898], [4.965, 3.926, 22.994], [8.805, 9.173, 22.511], [2.204, 4.104, 20.393], [7.225, 5.449, 18.632], [0.831, 2.178, 22.706], [4.966, 7.424, 22.995], [10.0, 2.086, 18.955], [0.662, 3.8, 19.122], [9.813, 7.363, 20.903], [9.987, 3.932, 20.856], [6.358, 9.685, 15.673], [1.62, 3.228, 13.938], [10.119, 1.159, 15.124], [4.607, 5.524, 18.841], [2.101, 2.857, 15.932], [0.795, 5.404, 14.986], [1.172, 6.565, 16.622], [4.795, 5.916, 15.488], [3.089, 6.945, 15.985], [5.628, 0.984, 16.75], [1.336, 8.969, 15.002], [4.529, 9.906, 14.274], [6.057, 7.672, 18.455], [2.356, 7.472, 19.918], [9.498, 3.564, 13.946], [7.358, 5.536, 12.717], [2.234, 0.278, 20.433], [5.12, 6.44, 13.398], [4.684, 2.347, 18.848], [8.345, 4.854, 17.006], [10.035, 9.403, 18.778], [4.779, 8.724, 16.474], [10.284, 9.95, 13.668]]}, "structure_after_r2SCAN": {"cell_angstrom": [10.5, 10.5, 30.0], "elements": "Si Si O O Si O O Si O Si Si Si O O O O Si Si O O O O Si O O O O O Si O Si O O O O O Si O Si O Si O O O O O O O O O Si O Si Si Si Si O Si O O O O O Si Si O O O O O O Si O Hf O Hf O O O O O O O O O Hf O Hf Hf O O O O O O Hf Hf O Hf Hf O O O O O O Hf Hf O Hf Hf Hf O O Hf O Hf O O Hf O Hf O O Hf Hf O Hf O O O O O O Hf O O O O Hf O Hf O O Po O O O Po O Po In O O O O Po O O Po O O O In O O Po", "tags": "01100001000110100010110101011010010101101011100000010111000111101101010122212111112121121221121211112112222111212221222222221211222111221122111111111111111111111111111", "positions_angstrom": [[4.136, 7.156, 6.67], [7.468, 0.338, 11.64], [7.39, 1.797, 10.86], [8.192, 3.64, 8.989], [0.783, 10.255, 6.322], [3.46, 0.611, 9.354], [5.888, 6.121, 8.889], [4.168, 6.291, 12.028], [10.328, 5.417, 8.267], [1.398, 2.364, 6.816], [1.23, 7.497, 6.241], [8.366, 7.36, 14.957], [7.885, 9.565, 10.71], [1.045, 3.868, 6.392], [2.202, 4.556, 10.342], [9.166, 0.664, 9.187], [3.33, 0.616, 7.747], [4.938, 7.411, 9.286], [9.551, 3.384, 16.323], [4.761, 0.127, 7.208], [4.94, 1.833, 13.705], [7.521, 2.163, 15.078], [5.347, 4.935, 7.867], [3.317, 0.286, 12.067], [4.253, 4.158, 8.776], [6.276, 4.543, 15.779], [7.31, 9.97, 7.423], [1.128, 6.782, 10.36], [8.734, 8.191, 10.927], [4.71, 5.647, 6.551], [8.376, 3.042, 10.479], [0.608, 2.029, 8.197], [0.932, 1.259, 5.687], [1.223, 0.883, 10.537], [3.703, 7.352, 8.229], [4.634, 4.85, 11.341], [5.804, 9.42, 7.492], [3.533, 2.524, 10.904], [0.339, 4.283, 13.648], [8.168, 1.87, 7.042], [0.024, 1.504, 9.615], [9.794, 10.191, 6.919], [9.116, 6.733, 16.215], [5.971, -0.001, 12.184], [2.608, 6.219, 12.393], [0.265, 6.257, 5.798], [1.03, 7.616, 7.871], [5.348, 8.243, 6.424], [2.071, 10.156, 7.341], [5.714, 8.797, 8.995], [7.937, 3.423, 7.415], [9.94, 2.634, 10.595], [8.584, 0.428, 7.666], [2.84, 1.072, 10.746], [3.706, 3.986, 10.292], [1.521, 5.612, 11.361], [6.418, 3.913, 7.238], [10.377, 4.962, 6.705], [2.784, 7.264, 5.814], [4.467, 7.365, 10.84], [9.824, 8.432, 12.087], [8.197, 4.316, 11.42], [8.546, 0.493, 12.831], [0.256, 6.779, 9.036], [4.639, 0.381, 13.033], [7.509, 7.119, 11.337], [2.973, 2.084, 7.117], [9.406, 7.597, 9.549], [0.846, 8.879, 5.471], [0.316, 4.987, 12.19], [8.918, 4.305, 6.46], [9.115, 2.425, 15.057], [3.432, 0.49, 24.022], [10.052, 7.487, 22.558], [5.918, 2.238, 22.258], [8.532, 5.773, 19.947], [5.915, 5.737, 22.266], [1.624, 4.848, 17.325], [6.904, 9.422, 17.654], [7.305, 7.664, 19.816], [1.785, 2.157, 18.221], [8.773, 8.902, 14.673], [0.666, 9.236, 22.266], [6.774, 7.396, 15.327], [0.664, 5.738, 22.272], [3.169, 5.754, 19.941], [7.364, 0.384, 19.908], [2.139, 2.238, 23.65], [5.794, 0.685, 18.654], [8.68, 3.986, 24.027], [8.641, 2.243, 22.063], [7.019, 2.424, 18.358], [4.632, 0.794, 20.388], [3.394, 2.245, 22.066], [4.559, 7.398, 20.372], [10.051, 3.988, 22.555], [2.824, 9.474, 15.891], [9.67, 5.343, 18.337], [5.6, 2.524, 15.407], [8.366, 2.225, 19.974], [5.916, 9.237, 22.263], [7.271, 4.026, 20.308], [4.515, 3.991, 20.464], [3.392, 9.236, 22.07], [3.43, 3.987, 24.025], [8.638, 5.737, 22.07], [2.138, 5.736, 23.655], [3.019, 9.113, 19.896], [2.668, 0.929, 15.478], [8.717, 9.207, 19.899], [2.137, 9.236, 23.654], [0.59, 0.439, 18.698], [8.68, 0.49, 24.017], [8.679, 7.488, 24.028], [7.387, 9.236, 23.651], [2.162, 9.679, 17.795], [10.055, 0.488, 22.55], [6.239, 3.986, 24.076], [3.389, 5.737, 22.068], [7.388, 2.238, 23.647], [3.429, 7.487, 24.023], [4.804, 0.488, 22.552], [6.241, 0.49, 24.076], [0.989, 3.986, 24.082], [5.796, 4.023, 18.907], [7.386, 5.736, 23.653], [4.67, 9.401, 18.831], [3.162, 2.23, 19.91], [0.992, 0.489, 24.076], [0.989, 7.49, 24.086], [6.238, 7.488, 24.079], [3.874, 3.717, 15.595], [8.626, 6.293, 13.749], [9.878, 0.431, 20.456], [4.801, 3.987, 22.551], [8.641, 9.234, 22.068], [2.003, 4.062, 19.99], [7.075, 5.581, 18.322], [0.667, 2.239, 22.263], [4.801, 7.485, 22.552], [9.8, 2.094, 18.583], [0.451, 3.799, 18.697], [9.696, 7.44, 20.455], [9.804, 3.968, 20.435], [6.255, 9.557, 15.61], [1.574, 3.218, 13.769], [10.044, 1.099, 15.083], [4.415, 5.561, 18.344], [2.04, 2.813, 15.781], [0.617, 5.423, 14.772], [1.007, 6.576, 16.417], [4.66, 5.925, 15.509], [2.911, 6.979, 15.757], [5.422, 0.846, 16.52], [1.14, 8.885, 15.026], [4.411, 9.785, 14.217], [5.756, 7.623, 18.5], [2.095, 7.38, 19.597], [9.446, 3.452, 13.797], [7.186, 5.597, 12.546], [2.036, 0.398, 20.145], [5.015, 6.433, 13.386], [4.505, 2.417, 18.407], [8.223, 4.902, 16.707], [9.844, 9.458, 18.324], [4.683, 8.531, 16.369], [10.208, 9.929, 13.63]]}, "run_times": ["melt and quench of 2 cells with the learned potential PET-MAD, 64 runs (167 atoms): 2,156 to 4,934 s each on 4 vCPUs (AMD EPYC, Intel Xeon).", "r²SCAN relaxation, 125 runs (167 atoms): 555 to 2,486 s each on 16 vCPUs (AMD EPYC, Intel Xeon).", "HSE06 single point, 4 runs (167 atoms): 668 to 1,699 s each on 16 vCPUs (AMD EPYC, Intel Xeon)."]}